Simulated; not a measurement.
{"series": "Reduction of Ge(IV) with n × chloride, at a net charge of 0, to Ge(II), with no proton", "what_changes": "the number of ligands, n", "about": "These values are gathered from the members' own records, and the series may have further members that aren't given here. A pair of members is compared in the methods that have both. The methods disagree on it if two put it in opposite orders, each by more than any stated margin, and it's otherwise too close to tell if one is within that margin. Signs are counted likewise. A percentage is null where the mean size is within the margin. Agreement between methods doesn't show that they're right.", "quantities": [{"quantity": "standard potential against the hydrogen electrode, in V, with no outer waters", "methods_and_checks": ["Single points in def2-TZVPD and SMD water, with any CCSD(T) in a local approximation (DLPNO) and near its basis limit, on B3LYP-D4's structures and vibrations of the lowest forms that a learned potential proposed, at 25 °C. Each species' form was chosen by ωB97M-V, allowing for outer waters, and so needn't be its lowest without them, or in another method. Against 76 potentials that were measured, or follow from measured constants, ωB97M-V's values with no outer waters were 0.47 V off on average (83% of their mean size), with a mean error of +0.43. The other methods' average misses were: PBE0-D3(BJ) 0.36, r²SCAN-D4 0.27, LC-ωPBE-D3(BJ) 0.44, CCSD(T) 0.29 (on 12). Between like-charged cases that differ only in the ion or the ligand, the 104 changes were off by 29% of their measured mean size, and 99% of the 83 of 0.2 V or more had the right sign. Within one oxidation state, the 46 changes were off by 18% of their measured mean size, and 100% of the 35 of 0.2 V or more had the right sign. The check of ωB97M-V, whose marks were 0.3 V, 50% and 85%, was missed."], "members": [{"member": "n = 1", "note": "[GeCl(OH)₃] + 2 e⁻ ⇌ [GeOCl(OH)]²⁻ + H₂O.", "ωB97M-V": -0.93, "PBE0-D3(BJ)": -1.09, "r²SCAN-D4": -1.1, "LC-ωPBE-D3(BJ)": -1.23, "CCSD(T)": -1.0}, {"member": "n = 2", "note": "[GeCl₂(OH)₂(H₂O)] + 2 e⁻ ⇌ [GeCl₂(OH)₂]²⁻ + H₂O.", "ωB97M-V": -0.3, "PBE0-D3(BJ)": -0.47, "r²SCAN-D4": -0.51, "LC-ωPBE-D3(BJ)": -0.6, "CCSD(T)": -0.39}], "agreement": {"margin": 0.05, "all methods": {"on_each_member's_sign": {"agree": 2, "disagree": 0}, "on_each_pair's_order": {"agree": 1, "disagree": 0}}, "PBE0-D3(BJ) against ωB97M-V": {"on_each_member's_sign": {"agree": 2, "disagree": 0}, "on_each_pair's_order": {"agree": 1, "disagree": 0}, "mean_difference": -0.165, "mean_absolute_difference_as_percent_of_the_mean_size": 26.8, "mean_absolute_difference_in_changes_between_members_as_percent_of_their_mean_size": 1.6}, "r²SCAN-D4 against ωB97M-V": {"on_each_member's_sign": {"agree": 2, "disagree": 0}, "on_each_pair's_order": {"agree": 1, "disagree": 0}, "mean_difference": -0.19, "mean_absolute_difference_as_percent_of_the_mean_size": 30.9, "mean_absolute_difference_in_changes_between_members_as_percent_of_their_mean_size": 6.3}, "LC-ωPBE-D3(BJ) against ωB97M-V": {"on_each_member's_sign": {"agree": 2, "disagree": 0}, "on_each_pair's_order": {"agree": 1, "disagree": 0}, "mean_difference": -0.3, "mean_absolute_difference_as_percent_of_the_mean_size": 48.8, "mean_absolute_difference_in_changes_between_members_as_percent_of_their_mean_size": 0.0}, "CCSD(T) against ωB97M-V": {"on_each_member's_sign": {"agree": 2, "disagree": 0}, "on_each_pair's_order": {"agree": 1, "disagree": 0}, "mean_difference": -0.08, "mean_absolute_difference_as_percent_of_the_mean_size": 13.0, "mean_absolute_difference_in_changes_between_members_as_percent_of_their_mean_size": 3.2}}}]}